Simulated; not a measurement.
{"formula": "Sr3WO6", "space_group": "C2/m", "property": "surface energy and band edges", "of": {"face": "(0 0 1)", "terminations": ["half a plane of O, with Sr at 0.49 Å beneath it as cut", "half a plane of O, with Sr at 0.89 Å beneath it as cut"]}, "method": {"name": "r²SCAN on a slab", "program": "dft"}, "notes": ["The cut leaves half of one plane on each side, and a face that ends in a whole plane can have very different values.", "The cut breaks 16.8 Sr–O (2.41 to 3.06 Å) and 1.7 W–O (1.93 Å) bonds per nm², for the two new faces together.", "The slab's two sides differ, so its energy and stress are their means, and any pair of numbers is in the order of the terminations.", "The slab is bare and stoichiometric. A learned potential (PET-OMat) chose its cut and starting positions, from which r²SCAN relaxed it, with its middle held.", "The values leave out spin–orbit coupling.", "The remaining notes are on the crystal's structure and ground state.", "In a wide-gap oxide of Ti, V, Nb, Ta, Mo or W, the gap in r²SCAN is typically 0 to 15% below the measured edge of absorption, by our tests."], "caution": "Some of these results are doubtful; see the notes after them.", "structure": {"cell": {"a": 10.099, "b": 5.902, "c": 5.984, "beta": 123.55}, "sites": [["Sr", "2a", 0, 0, 0], ["Sr", "4i", 0.2445, 0, 0.7233], ["W", "2d", 0, 0.5, 0.5], ["O", "4i", 0.2878, 0, 0.1789], ["O", "8j", 0.0637, 0.2712, 0.3479]], "relaxed_in": "r²SCAN", "starting_structure": "a calculated one from the Alexandria database", "slab": {"atoms": 100, "thickness_A": 24.9, "surface_cell": {"a": 5.85, "b": 10.19, "gamma": 90.6}}}, "values": {"mean_surface_energy_J_per_m2": null, "ionisation_energy_eV": null, "electron_affinity_eV": null}, "ground_state": {"method": "r²SCAN", "program": "dft", "energy_above_hull_meV_per_atom": 25, "magnetic_order": "none"}, "notes_on_the_results": {"notes": ["More than 3.5 Å below the face, neighbouring atoms move 0.8 Å against each other as the slab relaxes, so it may no longer be a piece of this crystal. So its figures are unreliable, and none is given as a value.", "The remaining notes are on the crystal's structure and ground state.", "The crystal lies 25 meV per atom above another structure of this formula, one from the Materials Project in space group P1."], "on_the_method": {"known_error": "None applies, since it gives no value."}}, "run_times": {"this_property": ["The learned potential PET-OMat, first guess at the structure, which DFT may not use (10 atoms): 6 s on 4 vCPUs (Intel Xeon).", "The learned potential PET-OMat, screening and relaxations of candidate slabs, 3 runs (at most 128 atoms): from 3.8 min (1 face) to 19 min (13 faces) on 16 vCPUs (AMD EPYC), summing to 27 min.", "r²SCAN relaxation in a fixed cell, 6 runs (6 k-points, cell with vacuum): from 25 s (40 atoms, 10 steps) to 1.7 min (100 atoms, 9 steps) on 16 vCPUs (AMD EPYC), summing to 5.4 min.", "r²SCAN single point, 11 runs: from 15 s (40 atoms, 6 k-points, cell with vacuum) to 6.7 min (100 atoms, 60 k-points, cell with vacuum) on 16 vCPUs (AMD EPYC), summing to 13 min.", "r²SCAN single point, 3 runs: from 8 s (10 atoms, 96 k-points) to 15 s (20 atoms, 40 k-points) on 4 vCPUs (AMD EPYC), summing to 34 s.", "r²SCAN single point with band energies, 3 runs (cell with vacuum): from 75 s (60 atoms, 12 k-points, bands at 29 k-points) to 2.6 min (100 atoms, 8 k-points, bands at 22 k-points) on 16 vCPUs (AMD EPYC), summing to 5.5 min.", "r²SCAN single point with band energies, 2 runs (10 atoms, 48 k-points, bands at 1 k-point): 6 s each on 4 vCPUs (AMD EPYC).", "HSE06 single point with band energies (10 atoms, 48 k-points, bands at 4 k-points): 11 s on 16 vCPUs (AMD EPYC).", "HSE06 single point, 2 runs (6 k-points, cell with vacuum): 60 s (40 atoms) and 2.3 min (60 atoms) on 16 vCPUs (AMD EPYC).", "Together these used 15 vCPU-hours.", "These runs were for 3 cuts of its faces together."]}}